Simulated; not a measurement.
{"formula": "La3Al4Sn2", "space_group": "C2/m", "property": "plasma frequency and Fermi velocity", "method": {"name": "r²SCAN", "program": "The DFT code and BoltzTraP2 26.3.1", "known_error": "In our tests on 28 metals, its plasma frequencies missed the measured ones by 13% in the median and were mostly too high, most of all in the magnets Fe and FeSn, at 1.7 and 2.6 times the measured."}, "notes": ["BoltzTraP2 interpolated the bands from 642 irreducible k-points. The sums over the Fermi surface are at 300 K, without spin–orbit coupling. The plasma frequency is Drude's, unscreened. All electrons are taken to have one mean free path λ, which isn't calculated. Correlations that make electrons heavier are left out."], "structure": {"cell": {"a": 11.936, "b": 4.511, "c": 9.021, "beta": 101.36}, "sites": [["La", "2a", 0, 0, 0], ["La", "4i", 0.335, 0, 0.3305], ["Al", "4i", 0.0445, 0, 0.3855], ["Al", "4i", 0.2699, 0, 0.9472], ["Sn", "4i", 0.3837, 0, 0.72]], "relaxed_in": "r²SCAN", "starting_structure": "a calculated one from the Alexandria database"}, "values": {"plasma_frequency_eV": 3.09, "rms_fermi_velocity_1e5_m_per_s": 5.4, "resistivity_times_mean_free_path_1e-16_ohm_m2": 28.9, "lowest_plasma_frequency_eV": 2.59, "highest_plasma_frequency_eV": 3.38, "resistivity_times_mean_free_path_along_best_axis_1e-16_ohm_m2": 25.3, "resistivity_times_mean_free_path_along_worst_axis_1e-16_ohm_m2": 39.5}, "ground_state": {"method": "r²SCAN", "program": "dft", "energy_above_hull_meV_per_atom": 0, "magnetic_order": "none"}, "notes_on_the_results": {"notes": ["The plasma frequency is 3.38 eV at 16° from [10−1], 3.26 along b and 2.59 along [101], with a root mean square of 3.09. On their own k-mesh, these sums have 0.33 states per eV and atom at the Fermi level.", "The resistivity times λ is 25.3 × 10⁻¹⁶ Ω m² at 15° from [10−1], 25.7 along b and 39.5 along [101], with a harmonic mean of 28.9."]}, "run_times": {"this_property": ["r²SCAN single point with band energies, 5 runs (9 atoms, 200 k-points): from 11 s (bands at 86 k-points) to 24 s (bands at 320 k-points) on 16 vCPUs (AMD EPYC), summing to 96 s.", "BoltzTraP2, band interpolation and Boltzmann transport, 3 runs (9 atoms, 4 bands): from 3 s (86 irreducible k-points) to 3 s (642 irreducible k-points) on 4 vCPUs (AMD EPYC), summing to 9 s.", "Together these used 26 vCPU-minutes."]}}